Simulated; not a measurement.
{"formula": "Dy(OH)3", "space_group": "P6_3/m", "property": "Seebeck coefficient against doping and temperature", "of": {"carriers": "electrons"}, "method": {"name": "Boltzmann equation at a constant relaxation time, on r²SCAN's bands with spin–orbit coupling", "program": "VASP 6.6.1 and BoltzTraP2 26.3.1", "known_error": "In our only tests with gaps over 1 eV in r²SCAN, on three oxides and TiCoSb, whose gaps reach 2.2 eV, it fell short of all 14 measured coefficients, typically by a third."}, "notes": ["The bands are VASP's, with its own PAW files, since our DFT code can't give spin–orbit coupling with the PAW files that we made to hold 4f in the core. So their gap without the coupling can differ from the ground state's.", "BoltzTraP2 interpolated the bands from 72 k-points that symmetry leaves distinct, and misses further points near the edges by about 1 meV.", "Each mass is that of one parabolic band with as many electrons and the same conductivity or Seebeck coefficient.", "The values without an axis are for grains of all orientations side by side.", "While one sign of carrier conducts, the coefficient depends on how the relaxation time changes with energy, and not on its length. The second set of values has scattering in proportion to the density of states, which in doped crystals missed measurements by more, nearly always falling short, and sometimes had the wrong sign.", "The highest power factor is sought among the dopings of 10¹⁷ to 10²¹ per cm³ that give the coefficient the carriers' own sign, and leave the Fermi level within 0.5 eV of the gap.", "Doping only moves the Fermi level in the static crystal's bands, which is crude at 10²¹ per cm³. Phonon drag and polarons are left out, and whether the crystal can be so doped or so heated isn't calculated.", "The remaining notes are on the crystal's structure and ground state.", "Dy is calculated as trivalent, with its 4f electrons held in the core, so their moment and levels are left out. Its PAW file is pslibrary's, regenerated with an added f projector that was set by agreement with VASP.", "The gap in r²SCAN is usually too narrow, but the 4f levels that are left out, above all Pr's and Tb's, can really lie inside a wide gap, and make the real one narrower still."], "caution": "Some of these results are doubtful; see the notes after them.", "values": {"net_doping_per_cm3": [1e+18, 1e+19, 1e+20, 1e+21], "seebeck_coefficient_microvolt_per_K": {"300 K": [-422, -230, -78, null], "600 K": [-513, -317, -139, -37], "900 K": [-568, -370, -184, -54]}, "seebeck_coefficient_with_scattering_by_density_of_states_microvolt_per_K": {"300 K": [-370, -183, -48, null], "600 K": [-460, -265, -94, 1], "900 K": [-511, -314, -131, -3]}, "seebeck_coefficient_by_axis_microvolt_per_K": {"a": {"300 K": [-421, -229, -78, null], "600 K": [-512, -316, -138, -32], "900 K": [-566, -369, -182, -46]}, "c": {"300 K": [-422, -230, -79, null], "600 K": [-514, -318, -141, -44], "900 K": [-571, -374, -188, -67]}}, "conductivity_over_relaxation_time_1e18_per_ohm_m_s": {"300 K": [0.048, 0.47, 4.4, null], "600 K": [0.045, 0.45, 4.2, 29], "900 K": [0.042, 0.42, 4.0, 28]}, "conductivity_over_relaxation_time_by_axis_1e18_per_ohm_m_s": {"a": {"300 K": [0.046, 0.46, 4.2, null], "600 K": [0.043, 0.43, 4.0, 26], "900 K": [0.04, 0.4, 3.8, 25]}, "c": {"300 K": [0.051, 0.51, 4.8, null], "600 K": [0.048, 0.48, 4.6, 34], "900 K": [0.046, 0.45, 4.4, 33]}}, "fermi_level_above_the_conduction_band_bottom_eV": {"300 K": [-0.06, 0.01, 0.13, null], "600 K": [-0.18, -0.06, 0.11, 0.49], "900 K": [-0.32, -0.14, 0.08, 0.48]}, "conductivity_mass_in_electron_masses": {"300 K": [0.59, 0.6, 0.64, null], "600 K": [0.63, 0.63, 0.67, 0.97], "900 K": [0.67, 0.67, 0.71, 1.0]}, "seebeck_mass_in_electron_masses": {"300 K": [0.57, 0.57, 0.59, null], "600 K": [0.58, 0.58, 0.59, 0.62], "900 K": [0.59, 0.59, 0.6, 0.61]}, "highest_power_factor_over_relaxation_time_1e10_W_per_m_K2_s": {"300 K": 3.1, "600 K": 8.2, "900 K": 14}, "doping_at_that_power_factor_per_cm3": {"300 K": 4e+19, "600 K": 1e+20, "900 K": 2e+20}, "seebeck_coefficient_at_that_power_factor_microvolt_per_K": {"300 K": -136, "600 K": -139, "900 K": -144}, "gap_of_these_bands_eV": 4.32}, "structure": {"cell": {"a": 6.253, "c": 3.527}, "sites": [["Dy", "2c", "1/3", "2/3", 0.25], ["O", "6h", 0.3955, 0.0837, 0.25], ["H", "6h", 0.2762, 0.1381, 0.25]], "relaxed_in": "r²SCAN", "starting_structure": "a measured one from the Crystallography Open Database"}, "ground_state": {"method": "r²SCAN", "program": "our DFT code", "energy_above_hull_meV_per_atom": 0, "magnetic_order_without_4f_moments": "none"}, "notes_on_the_results": {"notes": ["The bands have a gap of 4.32 eV, against a gap of 4.33 eV without spin–orbit coupling. The 4f electrons of Dy are held in the core. That leaves out their moments, which would scatter the carriers, and their levels, which may lie in the gap and trap them.", "Within 0.3 eV of their bottom, the conduction bands have minima at Γ (one valley).", "A null Seebeck coefficient at one doping is where the Fermi level would lie over 0.5 eV beyond the gap, which wasn't calculated.", "The remaining notes are on the crystal's structure and ground state.", "Learned potentials relaxed some other structures of this formula and put them higher, and DFT didn't calculate them, so one may still be lower."]}, "run_times": {"this_property": ["VASP, r²SCAN single point, 2 runs (14 atoms): 48 s (45 k-points, light settings) and 96 s (225 k-points) on 4 vCPUs (AMD EPYC).", "VASP, r²SCAN single point with band energies (14 atoms, 112 k-points, bands at 94 k-points): 3.6 min on 4 vCPUs (AMD EPYC).", "VASP, r²SCAN+SOC single point with band energies, 2 runs (14 atoms, 112 k-points): 3.8 min (bands at 44 k-points) and 6.4 min (bands at 48 k-points) on 16 vCPUs (AMD EPYC).", "BoltzTraP2, band interpolation and Boltzmann transport (14 atoms, 5 bands, 72 irreducible k-points): 4 s on 4 vCPUs (AMD EPYC).", "BoltzTraP2, band interpolation and search for valleys (14 atoms, 5 bands, 72 irreducible k-points): 3 s on 4 vCPUs (AMD EPYC).", "Together these used 3.1 vCPU-hours."]}}